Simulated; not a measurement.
{"formula": "BiGaV2S6", "space_group": "P2_1/m", "property": "magnetic ordering temperature, exchange couplings and magnons", "method": {"name": "r²SCAN+rVV10 fit to collinear orders' energies, with a classical Monte Carlo", "program": "The DFT code and UppASD 6.0.2", "known_error": "On insulators in our tests, it came within a quarter of the measured ordering temperature for 8 of 17, and was mostly too high."}, "notes": ["The couplings are from the energies of collinear orders, with the relaxed crystal held. 20 runs were made, in cells of up to 40 atoms. The k-meshes have 24 to 48 points.", "The Curie–Weiss temperature is much rougher than an ordering temperature, and can have the wrong sign where couplings compete.", "A coupling's neighbours are the number of such pairs that an atom of its first site has, on average.", "With the same couplings, quantum spins S would have mean-field and Curie–Weiss temperatures (S + 1)/S times as large as these classical ones.", "An element's sites are numbered as they come in the structure.", "The values leave out spin–orbit coupling.", "The remaining notes are on the crystal's structure and ground state.", "Without spin–orbit coupling, the gap in r²SCAN+rVV10 of a compound of Pb, Bi or Po can be far wider than the real one, as it is in PbTe and Bi₂Te₃.", "r²SCAN+rVV10 can choose the wrong magnetic order, or give one to a crystal that really has none."], "caution": "Some of these results are doubtful; see the notes after them.", "values": {"neel_temperature_K": 155, "mean_field_temperature_K": 1020, "curie_weiss_temperature_K": 598, "model_keeps_the_order": true, "magnon_bandwidth_meV": 501, "fastest_magnon_speed_km_per_s": 9.4, "mean_spins_with_what_they_induce_μB": {"V1": 2.0, "V2": 2.0}, "chief_couplings": [{"pair": "V2–V2", "distance_Å": 3.13, "neighbours": 2, "spins": "parallel", "J_meV": 120.3}, {"pair": "V2–V2", "distance_Å": 3.64, "neighbours": 2, "spins": "parallel", "J_meV": 11.3}, {"pair": "V1–V1", "distance_Å": 3.64, "neighbours": 2, "spins": "parallel", "J_meV": 12.6}, {"pair": "V1–V2", "distance_Å": 4.47, "neighbours": 2, "spins": "parallel", "J_meV": 7.5}, {"pair": "V1–V2", "distance_Å": 7.33, "neighbours": 2, "spins": "opposed", "J_meV": -2.3}]}, "structure": {"cell": {"a": 10.859, "b": 3.637, "c": 11.417, "beta": 114.87}, "sites": [["Bi", "2e", 0.0773, 0.25, 0.3565], ["Ga", "2e", 0.658, 0.25, 0.895], ["V", "2e", 0.2509, 0.25, 0.7668], ["V", "2e", 0.4633, 0.25, 0.3785], ["S", "2e", 0.0495, 0.25, 0.8152], ["S", "2e", 0.25, 0.25, 0.1589], ["S", "2e", 0.4513, 0.25, 0.7155], ["S", "2e", 0.6539, 0.25, 0.5696], ["S", "2e", 0.6451, 0.25, 0.0859], ["S", "2e", 0.8537, 0.25, 0.3943]], "relaxed_in": "r²SCAN+rVV10", "starting_structure": "a calculated one from the Open Quantum Materials Database"}, "ground_state": {"method": "r²SCAN+rVV10", "program": "dft", "energy_above_hull_meV_per_atom": 38, "magnetic_order": "antiferromagnetic"}, "notes_on_the_results": {"notes": ["They are fitted to E = −Σ J e·e over pairs of unit vectors, so a positive J favours parallel spins. There are 11 couplings, out to 7.4 Å, which take in those of longer bonds. Of the couplings, 6 are too small to tell from none, and taken as none. The fit has no separate term for 4 bonds within that reach, the shortest at 6.02 Å, so their couplings are either missing or taken in by others. The model lacks a coupling between spins two steps apart along a row of neighbours, at 7.3 Å, which no order in a merely doubled cell can show. The fit misses the energies by 2.9 meV per spin, where those energies span 140 meV per spin. With only 8 of the couplings it misses by 3.0, so the others may be standing in for something else, and the results are rough.", "All of one atom's couplings add up to: V1 +44.8, V2 +283 meV. In such a sum each counts as positive where it favours this order. In the model, parallel spins lie 4.6 meV per spin above this order, with the structure held.", "In the model this order is stable against every small turn, so no spiral, canting or other order lies lower. But the coupling that the model lacks, two steps along a row, can turn such an order into a spiral, and usually lowers the ordering temperature. So a spiral isn't ruled out for the crystal.", "In one direction its order has next to no stiffness, since its layers or chains are hardly coupled or since couplings cancel, and a lone layer or chain of such spins never quite orders. So the Monte Carlo's figure is only an estimate: the temperature at which the order spreads across the finite sample that was simulated, or across one of its layers. Whether and where the real crystal orders would depend on its anisotropy and on quantum fluctuations, which are left out.", "The magnons are from linear spin-wave theory without anisotropy. The long waves' speed in the slowest direction couldn't be settled. The highest magnons lie above this calculation's gap of about 0.42 eV, though the theory assumes that they lie far below the electrons' own excitations. So their bandwidth may be far too high.", "The remaining notes are on the crystal's structure and ground state.", "The ground state's band edges weren't searched for again with spin–orbit coupling, so its gap with that may be too wide."]}, "run_times": {"this_property": ["r²SCAN+rVV10 single point, 20 runs (spin-polarised): from 13 s (20 atoms, 48 k-points) to 72 s (40 atoms, 24 k-points) on 16 vCPUs (AMD EPYC), summing to 8.3 min.", "UppASD, classical Heisenberg Monte Carlo temperature scan with the model's ground state and spin waves (8 spins and 28 couplings per cell, supercells of some thousands of spins): 41 s on 16 vCPUs (AMD EPYC).", "Together these used 2.4 vCPU-hours."]}}